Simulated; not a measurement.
{"formula": "Sc3SI4Br3", "space_group": "P3m1", "property": "refractive index and optical absorption", "method": {"name": "r²SCAN+rVV10 by independent particles, moved to HSE06's gap, without excitons, local fields, phonons or spin–orbit coupling", "program": "dft", "known_error": "In our tests on 54 crystals with direct gaps over 1.2 eV, it missed the refractive index measured below the gap by 3% on average, while Abbe numbers were about a quarter too high, and absorption near the edge was often only half the measured."}, "notes": ["Local fields would lower the index and the absorption most for light polarised perpendicular to its layers. In our tests on four layered semiconductors, that index less the one within the layers was 0.2 to 0.6 too high, so a large birefringence may be half the real one, and a small one many times too small or of the wrong sign. If p, d or f levels of I form a band edge, spin–orbit coupling mixes them, which can brighten a weak or forbidden transition, though not one that parity forbids, and can shrink the spread between polarisations.", "The onsets share the error of HSE06's gap. In our tests on 150 semiconductors to which it gave 1 to 4 eV, HSE06 missed the measured gap by 0.3 eV on average, and was up to about 1 eV too narrow in ionic ones.", "The remaining notes are on the crystal's structure and ground state.", "The gap of a halide in r²SCAN+rVV10 is typically 25 to 35% too narrow, by our tests.", "With spin–orbit coupling a gap in r²SCAN+rVV10 is usually too narrow, so it needn't be nearer the real one than the gap without."], "caution": "Some of these results are doubtful; see the notes after them.", "values": {"refractive_index_at_long_wavelengths": 2.19, "electronic_permittivity": 4.8, "refractive_index_at_589_nm": 2.32, "refractive_index_at_589_nm_by_polarisation": {"across c": 2.37, "along c": 2.23}, "birefringence_at_long_wavelengths": 0.107, "birefringence_at_589_nm": 0.145, "abbe_number": null, "onset_of_direct_absorption_at_1_per_μm_eV": 2.99, "onset_above_band_gap_eV": 0.3, "onset_of_direct_absorption_at_10_per_μm_eV": 3.55, "direct_absorption_at_589_nm_per_μm": 0, "efficiency_of_an_ideal_solar_cell_0.5_μm_thick_by_direct_absorption_percent": 5.5}, "structure": {"cell": {"a": 7.929, "c": 6.571}, "sites": [["Sc", "3d", 0.1535, 0.8465, 0], ["S", "1a", 0, 0, 0.2007], ["I", "1b", "1/3", "2/3", 0.7395], ["I", "3d", 0.5017, 0.4983, 0.2445], ["Br", "3d", 0.8405, 0.1595, 0.7609]], "relaxed_in": "r²SCAN+rVV10", "starting_structure": "a calculated one from the Open Quantum Materials Database"}, "ground_state": {"method": "r²SCAN+rVV10", "program": "dft", "energy_above_hull_meV_per_atom": 36, "magnetic_order": "none"}, "notes_on_the_results": {"notes": ["Every transition is moved up by 0.73 eV, which makes the least direct gap 2.69 eV, as in HSE06. That is also its band gap.", "The transition across r²SCAN+rVV10's least direct gap, at Γ, is weak: its Kane energy 2|p|²/m is 0.06 eV, as a mean over polarisations (0.09 across c and 0.00 along c). Several states lie at each end, and the Kane energy is summed over those at one end. The first transition at that point whose mean Kane energy is 1 eV or more lies 0.85 eV higher.", "Some polarisation reaches 1 per μm at 2.95 eV, and at 3.22 eV all of them do, a spread of 0.27 eV. By axis, it is first reached at 2.95 eV across c and 3.22 eV along c. In between, the strongest absorption falls back to 1.1 per μm, at 3.16 eV.", "Up to 10 eV, the mean ε₂, smoothed by 0.1 eV, has 5 peaks, of which the lowest in energy and the most prominent are 4.6 at 3.7 eV, 5.1 at 4.2 eV, 5.7 at 5.8 eV and 5.0 at 9.4 eV.", "The mean index rises by 0.1248 from 656 to 486 nm, for an Abbe number of 10.6, which doesn't count, since the crystal absorbs at or near those wavelengths.", "Sunlight (AM1.5G) offers 4.1 mA/cm² above the band gap of 2.69 eV, of which a film 500 nm thick on a mirror, with no reflection at its front, absorbs 2.5. With only the radiative loss of a perfect absorber with that gap, a film's efficiency would be 5.5%.", "Spin–orbit coupling, which is left out, narrows the least direct gap by 0.27 eV, and may move the onsets by as much."]}, "run_times": {"this_property": ["HSE06 single point with band energies (11 atoms, 36 k-points, bands at 2 k-points): 39 s on 16 vCPUs (Intel Xeon).", "r²SCAN+rVV10 single point with independent-particle optics (11 atoms, 60 k-points, 141 bands, k·p interpolation between the k-points): 2.1 min on 4 vCPUs (Intel Xeon).", "r²SCAN+rVV10 single point with independent-particle optics (11 atoms, 60 k-points, 1 k-point for the optics, 37 empty bands): 92 s on 4 vCPUs (Intel Xeon).", "Together these used 25 vCPU-minutes."]}}